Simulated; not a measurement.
{"formula": "Hf2Ni2AlSb", "space_group": "I-42d", "property": "Seebeck coefficient against doping and temperature", "of": {"carriers": "electrons"}, "method": {"name": "Boltzmann equation at a constant relaxation time, on HSE06's bands with spin–orbit coupling, as our own script fitted them to its levels and r²SCAN's", "program": "The DFT code and BoltzTraP2 26.3.1", "known_error": "In our tests on 16 doped crystals with gaps under 1 eV in r²SCAN, it missed 66 measured coefficients by 20 μV/K in the median, and nine in ten by under 70."}, "notes": ["BoltzTraP2 interpolated the bands from 228 k-points that symmetry leaves distinct, and misses further points near the edges by about 2 meV.", "In an intermetallic compound of a transition metal, HSE06 can make the gap far too wide.", "The undoped values hang on the gap, and the coefficient above all on the assumption that electrons and holes have the same relaxation time. At 300 K they hold only for a perfect crystal, since a real one's defects can outnumber so few carriers. At 300 K the coefficient can be tens of μV/K off, since the sums count no state over 18 kT from the Fermi level.", "Each mass is that of one parabolic band with as many electrons and the same conductivity or Seebeck coefficient. Those are of the electrons alone, and count the undoped crystal's own among them.", "The values without an axis are for grains of all orientations side by side.", "While one sign of carrier conducts, the coefficient depends on how the relaxation time changes with energy, and not on its length. The second set of values has scattering in proportion to the density of states, which in doped crystals missed measurements by more, nearly always falling short, and sometimes had the wrong sign.", "The highest power factor is sought among the dopings of 10¹⁷ to 10²¹ per cm³ that give the coefficient the carriers' own sign, and leave the Fermi level within 0.5 eV of the gap.", "Doping only moves the Fermi level in the static crystal's bands, which is crude at 10²¹ per cm³. Phonon drag and polarons are left out, and whether the crystal can be so doped or so heated isn't calculated.", "The remaining notes are on the crystal's structure and ground state.", "In an intermetallic compound, boride, carbide or silicide of a transition metal, the gap in r²SCAN can be too wide as well as too narrow."], "values": {"net_doping_per_cm3": [1e+18, 1e+19, 1e+20, 1e+21], "seebeck_coefficient_microvolt_per_K": {"300 K": [-479, -291, -143, -36], "600 K": [-527, -406, -221, -73], "900 K": [-258, -364, -270, -106]}, "seebeck_coefficient_with_scattering_by_density_of_states_microvolt_per_K": {"300 K": [-367, -180, -72, -20], "600 K": [-478, -308, -146, -42], "900 K": [-361, -345, -201, -66]}, "seebeck_coefficient_by_axis_microvolt_per_K": {"a": {"300 K": [-462, -275, -133, -38], "600 K": [-518, -397, -216, -75], "900 K": [-247, -357, -268, -108]}, "c": {"300 K": [-553, -359, -168, -31], "600 K": [-551, -432, -235, -67], "900 K": [-287, -380, -276, -102]}}, "conductivity_over_relaxation_time_1e18_per_ohm_m_s": {"300 K": [0.062, 0.62, 5.8, 49], "600 K": [0.068, 0.57, 5.5, 47], "900 K": [0.47, 0.75, 5.2, 46]}, "conductivity_over_relaxation_time_by_axis_1e18_per_ohm_m_s": {"a": {"300 K": [0.077, 0.75, 6.3, 51], "600 K": [0.074, 0.62, 5.8, 50], "900 K": [0.5, 0.8, 5.5, 48]}, "c": {"300 K": [0.033, 0.36, 4.8, 45], "600 K": [0.054, 0.46, 4.8, 43], "900 K": [0.4, 0.65, 4.7, 42]}}, "undoped_seebeck_coefficient_microvolt_per_K": {"300 K": -460, "600 K": -283, "900 K": -235}, "undoped_seebeck_coefficient_with_scattering_by_density_of_states_microvolt_per_K": {"300 K": -877, "600 K": -487, "900 K": -359}, "undoped_seebeck_coefficient_by_axis_microvolt_per_K": {"a": {"300 K": -541, "600 K": -279, "900 K": -223}, "c": {"300 K": -166, "600 K": -292, "900 K": -265}}, "undoped_conductivity_over_relaxation_time_1e18_per_ohm_m_s": {"300 K": 2.4e-05, "600 K": 0.031, "900 K": 0.45}, "undoped_conductivity_over_relaxation_time_by_axis_1e18_per_ohm_m_s": {"a": {"300 K": 2.9e-05, "600 K": 0.034, "900 K": 0.48}, "c": {"300 K": 1.6e-05, "600 K": 0.025, "900 K": 0.38}}, "undoped_carriers_of_each_sign_per_cm3": {"300 K": 280000000000000.0, "600 K": 4e+17, "900 K": 6.4e+18}, "fermi_level_above_the_conduction_band_bottom_eV": {"300 K": [-0.07, 0.0, 0.08, 0.3], "600 K": [-0.2, -0.09, 0.05, 0.29], "900 K": [-0.23, -0.18, -0.01, 0.27]}, "conductivity_mass_in_electron_masses": {"300 K": [0.45, 0.46, 0.49, 0.58], "600 K": [0.5, 0.5, 0.51, 0.59], "900 K": [0.53, 0.53, 0.54, 0.61]}, "seebeck_mass_in_electron_masses": {"300 K": [0.89, 0.95, 1.2, 1.2], "600 K": [1.2, 1.2, 1.2, 1.3], "900 K": [1.2, 1.2, 1.3, 1.3]}, "highest_power_factor_over_relaxation_time_1e10_W_per_m_K2_s": {"300 K": 12, "600 K": 32, "900 K": 55}, "doping_at_that_power_factor_per_cm3": {"300 K": 2e+20, "600 K": 3e+20, "900 K": 5e+20}, "seebeck_coefficient_at_that_power_factor_microvolt_per_K": {"300 K": -114, "600 K": -142, "900 K": -144}, "gap_of_these_bands_eV": 0.59}, "structure": {"cell": {"a": 5.984, "c": 11.969}, "sites": [["Hf", "8c", 0, 0, 0.2436], ["Ni", "8d", 0.2467, 0.25, 0.125], ["Al", "4a", 0, 0, 0], ["Sb", "4b", 0, 0, 0.5]], "relaxed_in": "r²SCAN", "starting_structure": "a calculated one from the Open Quantum Materials Database"}, "ground_state": {"method": "r²SCAN", "program": "dft", "energy_above_hull_meV_per_atom": 0, "magnetic_order": "none"}, "notes_on_the_results": {"notes": ["The bands are r²SCAN's, corrected by a fit to HSE06's own levels at 35 k-points. Near the edges the fit misses a point that is left out of it by about 4 meV, on average.", "The bands have a gap of 0.59 eV, against a gap of 0.59 eV in r²SCAN with spin–orbit coupling. HSE06 was made self-consistent on a thin k-mesh, which can widen a narrow gap by about 0.05 eV.", "Within 0.3 eV of their bottom, the conduction bands have minima at Γ (one valley), at a point near k = (0.08, 0, 1) (one valley, in one spin–orbit branch, 0.06 eV higher) and at the zone-boundary point k = (0, 0, 1) (one valley, shared by 3 bands of one spin, 0.07 eV higher). Here k is in the reciprocal axes of the conventional cell. Valleys with a barrier of under 15 meV between them count as one. Where the coupling parts the spins, a valley that is named for a point may lie beside it.", "The undoped crystal's own electrons and holes change the coefficient by 10 μV/K or more up to 10¹⁸ per cm³ at 600 K and up to 10¹⁹ at 900 K, and the second set's often at heavier doping and lower temperature too. Those values hang on the gap, and on giving electrons and holes the same relaxation time."]}, "run_times": {"this_property": ["r²SCAN+SOC single point with band energies, 8 runs (12 atoms, 5×5×5 k-mesh): from 21 s (bands at 4 k-points) to 57 s (bands at 57 k-points) on 16 vCPUs (Intel Xeon), summing to 5.4 min.", "Gaussian-process model of a hybrid's correction to the bands, 3 runs: 2 s each on 4 vCPUs (Intel Xeon), summing to 6 s.", "HSE06+SOC single point with band energies, 3 runs (12 atoms, 16 k-points, light settings): from 2.4 min (bands at 9 k-points) to 5.3 min (bands at 12 k-points) on 32 vCPUs (Intel Xeon), summing to 12 min.", "BoltzTraP2, band interpolation and Boltzmann transport (12 atoms, 20 bands, 228 irreducible k-points): 5 s on 4 vCPUs (Intel Xeon).", "BoltzTraP2, band interpolation and search for valleys (12 atoms, 20 bands, 228 irreducible k-points): 3 s on 4 vCPUs (Intel Xeon).", "Together these used 8.0 vCPU-hours."]}}